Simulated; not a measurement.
{"formula": "Li2Cu2US4", "space_group": "C2/m", "property": "band gap", "method": {"name": "HSE06, without phonons or spin–orbit coupling", "program": "dft", "known_error": "We have no test on such magnets, and in our tests on four magnetic dioxides of actinides HSE06 missed the measured gap by 0.3 eV on average."}, "notes": ["Whether the gap is direct is judged in the zone of the magnetic cell, which is twice as large as the crystal's primitive cell and folds its bands.", "HSE06 with spin–orbit coupling isn't set up here for magnets.", "Spin–orbit coupling, which is left out, splits a partly filled f shell, and may change this gap markedly.", "The remaining notes are on the crystal's structure and ground state.", "A partly filled 5f shell has several states in r²SCAN, and a calculation can end in one that is up to 0.1 eV per atom above the lowest, with another gap and another ranking of the magnetic orders.", "The ground state's moments on uranium are the spins alone, without the orbital moments that spin–orbit coupling brings. The real moments on uranium, and their order, may be quite different, or they may vanish.", "r²SCAN puts the filled 5f levels of uranium too high and the empty ones too low, so the real gap may be much wider than r²SCAN's.", "The ground state's two gaps alone don't show whether spin–orbit coupling has inverted the bands.", "r²SCAN can choose the wrong magnetic order, or give one to a crystal that really has none."], "structure": {"cell": {"a": 13.805, "b": 3.777, "c": 7.549, "beta": 121.14}, "sites": [["Li", "4i", 0.141, 0, 0.7241], ["Cu", "4i", 0.3234, 0, 0.6157], ["U", "2a", 0, 0, 0], ["S", "4i", 0.2269, 0, 0.2528], ["S", "4i", 0.4848, 0, 0.2451]], "relaxed_in": "r²SCAN", "starting_structure": "a calculated one from the Alexandria database"}, "values": {"band_gap_eV": 1.73, "gap_type": "indirect", "least_direct_gap_eV": 1.82, "band_gap_with_spin_orbit_eV": null}, "ground_state": {"method": "r²SCAN", "program": "dft", "energy_above_hull_meV_per_atom": 24, "band_gap_eV": 0.46, "band_gap_with_spin_orbit_eV": 0.29, "magnetic_order": "antiferromagnetic"}, "run_times": {"this_property": ["HSE06 single point with band energies, 2 runs (18 atoms, 30 k-points, bands at 8 k-points, spin-polarised): 7.7 to 13 min each on 16 vCPUs.", "PBEsol+U single point, 2 runs (18 atoms, 8 k-points, spin-polarised): 12 s to 2.5 min each on 4 vCPUs (Intel Xeon).", "PBEsol+U search for the lowest filling of the orbitals (18 atoms, 8 k-points, spin-polarised, light settings): 2.7 min on 4 vCPUs (Intel Xeon).", "Together these used 5.7 vCPU-hours."]}}